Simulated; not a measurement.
{"formula": "CsNdS2", "space_group": "P6_3/mmc", "property": "dielectric response", "method": {"name": "r²SCAN perturbation theory for the field, and r²SCAN+rVV10 finite displacements for the vibrations, at 0 K", "program": "our DFT code", "known_error": "In our tests against measurements, in r²SCAN, electronic permittivities of main-group and closed-shell compounds were typically 4% too high (65 crystals), and static ones under 20 were 4% off (85, mostly measured at room temperature), but no tested crystal had 4f in the core without being an oxide."}, "notes": ["The indices and the reflectance, at normal incidence, hold well below the gap and above the vibrations, and the polarisability is by Clausius and Mossotti's relation. A single permittivity is a mean over directions, and the single index and the reflectance follow from the mean electronic permittivity. The principal indices are listed lowest first, and the birefringence is their spread.", "Tensors have x along a and y in the plane of a and b, and a Born tensor is that of the atom at its site's listed position, with a row for each direction of the field.", "The listed frequencies are harmonic, at Γ and transverse, with each degenerate set given once. Stability away from Γ wasn't calculated.", "The remaining notes are on the crystal's structure and ground state.", "Nd is calculated as trivalent, with its 4f electrons held in the core, so their moment and levels are left out. Its PAW file is pslibrary's, regenerated with an added f projector that was set by agreement with VASP.", "The gap in r²SCAN+rVV10 is usually too narrow, but the 4f levels that are left out, above all Pr's and Tb's, can really lie inside a wide gap, and make the real one narrower still."], "values": {"static_permittivity": 12.1, "electronic_permittivity": 4.68, "ionic_permittivity": 7.43, "refractive_index": 2.16, "principal_refractive_indices": [2.053, 2.216, 2.216], "birefringence": 0.163, "reflectance_below_the_gap": 0.135, "electronic_polarisability_Å3_per_formula_unit": 16.2, "static_permittivity_tensor": [[13.8, 0, 0], [0, 13.8, 0], [0, 0, 8.65]], "electronic_permittivity_tensor": [[4.91, 0, 0], [0, 4.91, 0], [0, 0, 4.21]], "born_charges_e": [{"site": "Cs", "mean": 1.38, "tensor": [[1.05, 0, 0], [0, 1.05, 0], [0, 0, 2.05]]}, {"site": "Nd", "mean": 3.71, "tensor": [[4.47, 0, 0], [0, 4.47, 0], [0, 0, 2.19]]}, {"site": "S", "mean": -2.55, "tensor": [[-2.76, 0, 0], [0, -2.76, 0], [0, 0, -2.12]]}], "infrared_active_frequencies_cm-1": [62, 106, 167, 225], "permittivity_that_each_adds": [0.0, 0.74, 5.95, 0.74], "other_optical_frequencies_cm-1": [39, 49, 75, 88, 165, 206, 207, 263, 267, 280], "highest_polar_longitudinal_frequency_cm-1": 283}, "structure": {"cell": {"a": 4.204, "c": 16.089}, "sites": [["Cs", "2c", "1/3", "2/3", 0.25], ["Nd", "2a", 0, 0, 0], ["S", "4f", "1/3", "2/3", 0.5946]], "relaxed_in": "r²SCAN+rVV10", "starting_structure": "a calculated one from the Materials Project"}, "ground_state": {"method": "r²SCAN+rVV10", "program": "our DFT code", "energy_above_hull_meV_per_atom": 0, "magnetic_order_without_4f_moments": "none"}, "notes_on_the_results": {"notes": ["Of the 7.43 that the ions add to the mean permittivity, 5.95 comes from the vibration at 167 cm⁻¹ (kinetic energy 76% S and 22% Nd), 0.74 from that at 225 cm⁻¹ (67% S and 33% Nd) and 0.74 from that at 106 cm⁻¹ (61% Cs, 25% Nd and 14% S). The polar vibrations' mean frequency, weighted by what each adds and taken over inverse squares, is 159 cm⁻¹.", "The lowest optical vibration's kinetic energy is 76% Nd and 24% S, and the highest one's 77% S and 23% Nd.", "The structure's symmetry forbids piezoelectricity."]}, "run_times": {"this_property": ["Our DFT code, r²SCAN+rVV10 finite-difference Γ-point phonons with their ground state (8 atoms, 98 k-points): 2.4 min on 16 vCPUs (Intel Xeon).", "Our DFT code, r²SCAN DFPT permittivity and Born charges with their ground state (8 atoms, 98 k-points, 128-point k-mesh for the field's response in a reduced basis, 288-point k-mesh for the sum of the electric susceptibility): 87 s on 4 vCPUs (AMD EPYC 9R45).", "Together these used 44 vCPU-minutes."]}}